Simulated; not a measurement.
{"material": "amorphous Si₄₆Sn₁₅Te₃₉", "family": "selector and phase-change alloys", "design": {"base": "Si", "second": "Te", "second_percent": 39, "third": "Sn", "third_percent": 15, "fourth": null, "fourth_percent": 0}, "nominal_atomic_percent": {"Si": 46.0, "Sn": 15.0, "Te": 39.0}, "method": "One cell of this glass, which learned potentials quenched from the melt and DFT then relaxed. One cell's values scatter about the glass's. The melts were cooled under a load, which was chosen to bring six trial glasses near their measured densities. So fast a quench leaves more disorder than a real glass has, and the composition may really crystallise or unmix. VASP then calculated the cells in r²SCAN+rVV10 at one k-point, without spin. A cell counts as relaxed if no force is over 0.15 eV/Å. A learned potential proposes how the ions follow a strain or a field, and directions in which it slides are pinned. That can leave one cell's modulus a fifth too high. The moduli are Voigt's averages, an upper bound. Neighbours are counted within 0.4 Å of the sum of their covalent radii but not across four-membered rings, and their means are over the atoms. The mean bond length averages each kind of bond's median. The formation energy is from the elements' crystals and molecules, whose runs had their own cutoff and k-meshes, with no correction. The electrons' responses are plain r²SCAN's. The spectrum is of independent electrons on a finer mesh, with the empty bands raised by HSE06's shift. Tauc's line is fitted where α is 100,000 to 400,000 per cm. The index is at 1550 nm, from that spectrum alone. The index leaves out the defects' absorption, below the Tauc gap or under 0.25 eV in r²SCAN. A nearly gapless cell's index can be a fifth from the others'.", "check_against_measurements": {"summary": "Against measurements on chalcogenide films and glasses, this method's mean error, and its root-mean-square error in a change, were: density 3% low and 4% (32 cases, and 1 with no value); Young's modulus 14% low and 20% (32 cases); index 7% high and 11% (18 cases); dielectric constant κ 4% high and 24% (8 cases, and 2 with no value); Tauc gap 22% low and 29% (27 cases). Over amorphous materials of all sorts, they were 1% high and 2% for 50 bond lengths, and 1% high and 13% for 53 coordination numbers. Between like materials the Tauc gap did no better than predicting no change. There were too few cases to judge dielectric constant κ. No formation energy or thermal conductivity was compared.", "properties": {"density": {"bar": "met", "least_change_taken_as_resolved": "10%"}, "Young's modulus": {"bar": "missed, with an error in a change of 20%, against a bar of 13% and 44% for predicting no change", "least_change_taken_as_resolved": "22%"}, "refractive index": {"bar": "missed, with an error in a change of 11%, against a bar of 3.5% and 22% for predicting no change", "least_change_taken_as_resolved": "13%"}, "mean bond length": {"bar": "missed, with an error in a change of 2.7% among films, against a bar of 2% and 22% for predicting no change", "least_change_taken_as_resolved": "4%"}, "mean coordination number": {"bar": "missed, with an error in a change of 13% (15% among films), against a bar of 10% and 69% for predicting no change", "least_change_taken_as_resolved": "17%"}}, "failed": {"Tauc gap, between like materials": "an error in a change of 29%, against a bar of 9% and 24% for predicting no change"}}, "atoms_in_the_cell": {"Si": 46, "Sn": 15, "Te": 39}, "density_g_per_cm3": 4.509, "youngs_modulus_gpa": 34.472, "mean_coordination": 3.14, "mean_bond_length_angstrom": 2.596, "formation_energy_ev_per_atom": 0.027, "static_dielectric_constant": 19.156, "refractive_index": 3.829, "tauc_gap_ev": 0.879, "bulk_modulus_gpa": 23.113, "shear_modulus_gpa": 13.773, "electronic_dielectric_constant": 12.318, "hse06_gap_between_levels_at_gamma_ev": 0.96, "failures": [], "structure_from_the_learned_potential": {"cubic_cell_side_angstrom": 14.304, "positions_angstrom": {"Si": [[5.451, 12.077, 3.104], [12.983, 0.942, 6.196], [11.074, 0.461, 4.905], [9.686, 4.119, 4.614], [3.822, 6.28, 7.494], [10.875, 0.277, 13.462], [2.041, 5.33, 2.374], [5.532, 2.416, 4.303], [6.153, 7.834, 9.591], [11.459, 1.36, 2.732], [6.009, 0.957, 0.937], [7.436, 13.032, 3.956], [0.638, 11.743, 6.534], [3.969, 5.42, 5.348], [7.527, 1.118, 4.223], [7.836, 6.545, 8.607], [3.771, 4.354, 1.124], [0.835, 2.243, 1.741], [13.498, 0.62, 1.892], [9.247, 8.218, 11.536], [7.2, 4.653, 7.255], [1.041, 3.621, 3.607], [8.962, 3.017, 7.574], [5.075, 13.118, 1.061], [13.237, 4.263, 4.318], [4.593, 8.242, 13.323], [11.355, 3.718, 3.042], [13.163, 3.321, 6.45], [12.977, 7.128, 2.058], [7.982, 1.555, 1.945], [9.327, 1.958, 5.512], [2.668, 0.908, 2.175], [7.304, 9.408, 10.853], [6.539, 9.517, 13.096], [3.673, 12.418, 4.623], [0.481, 13.869, 5.381], [2.578, 0.169, 4.423], [4.559, 2.351, 2.123], [0.952, 4.002, 7.287], [7.9, 5.142, 3.559], [9.869, 0.413, 1.273], [6.172, 4.596, 5.053], [3.809, 1.661, 5.751], [2.843, 13.472, 0.604], [13.132, 14.154, 13.984], [2.482, 3.579, 5.528]], "Sn": [[9.575, 13.758, 8.94], [10.983, 11.985, 4.486], [4.504, 12.103, 11.047], [2.583, 0.097, 7.968], [1.567, 11.068, 1.02], [12.479, 2.767, 10.585], [10.47, 6.509, 5.705], [12.859, 11.664, 9.572], [6.176, 4.476, 12.648], [3.259, 0.602, 12.663], [6.952, 8.922, 5.173], [1.508, 5.378, 10.893], [11.032, 10.582, 13.837], [5.961, 0.767, 7.204], [13.585, 3.78, 13.991]], "Te": [[6.436, 12.068, 13.394], [11.317, 4.255, 7.991], [4.713, 12.452, 6.921], [13.021, 5.503, 11.582], [7.033, 11.549, 9.611], [9.059, 12.408, 2.025], [8.567, 8.288, 14.021], [4.549, 8.694, 7.847], [2.105, 10.433, 4.925], [2.626, 9.677, 12.853], [13.337, 6.796, 4.562], [1.479, 11.697, 8.942], [10.706, 2.733, 13.104], [5.368, 6.354, 0.714], [3.172, 3.611, 13.083], [12.2, 9.442, 2.096], [9.238, 8.419, 7.731], [4.721, 0.646, 9.789], [8.582, 2.019, 9.824], [8.252, 11.569, 5.852], [0.167, 1.194, 12.351], [7.893, 4.011, 1.258], [13.877, 12.767, 3.213], [12.74, 10.549, 6.77], [1.284, 2.762, 9.44], [1.291, 6.476, 7.922], [11.308, 5.44, 1.141], [12.547, 0.189, 8.587], [13.794, 11.805, 13.318], [6.384, 1.26, 12.815], [0.774, 6.676, 0.655], [3.087, 7.135, 3.772], [5.753, 9.701, 2.549], [4.576, 6.726, 11.246], [5.012, 4.276, 8.654], [8.901, 7.473, 3.352], [11.633, 8.944, 11.497], [8.981, 5.76, 10.768], [10.026, 12.971, 11.73]]}}, "structure_relaxed_by_dft": {"cubic_cell_side_angstrom": 14.365, "positions_angstrom": {"Si": [[5.484, 12.203, 3.106], [13.066, 0.954, 6.201], [11.124, 0.48, 4.939], [9.748, 4.186, 4.671], [3.833, 6.235, 7.534], [10.911, 0.345, 13.559], [2.026, 5.345, 2.393], [5.543, 2.428, 4.336], [6.156, 7.812, 9.636], [11.521, 1.381, 2.771], [6.031, 1.011, 0.912], [7.486, 13.141, 3.945], [0.633, 11.809, 6.5], [3.982, 5.417, 5.38], [7.556, 1.161, 4.228], [7.84, 6.544, 8.651], [3.754, 4.39, 1.122], [0.853, 2.267, 1.724], [13.57, 0.646, 1.931], [9.237, 8.221, 11.608], [7.242, 4.628, 7.307], [1.054, 3.609, 3.619], [8.996, 2.936, 7.602], [5.082, 13.23, 1.048], [13.331, 4.289, 4.355], [4.566, 8.235, 13.33], [11.425, 3.752, 3.101], [13.216, 3.324, 6.475], [13.086, 7.155, 2.057], [7.997, 1.606, 1.949], [9.37, 1.993, 5.489], [2.681, 0.935, 2.205], [7.306, 9.414, 10.879], [6.515, 9.531, 13.133], [3.706, 12.495, 4.633], [0.497, 13.946, 5.365], [2.589, 0.183, 4.442], [4.577, 2.404, 2.144], [0.963, 3.969, 7.35], [7.937, 5.146, 3.6], [9.903, 0.476, 1.319], [6.2, 4.61, 5.104], [3.828, 1.655, 5.787], [2.837, 13.585, 0.602], [13.172, 14.237, 14.089], [2.479, 3.564, 5.554]], "Sn": [[9.877, 13.689, 9.009], [11.023, 12.066, 4.495], [4.539, 12.16, 11.081], [2.608, 0.092, 7.995], [1.592, 11.164, 1.04], [12.533, 2.763, 10.627], [10.592, 6.595, 5.834], [12.911, 11.674, 9.489], [6.193, 4.433, 12.812], [3.182, 0.616, 12.706], [6.954, 9.029, 5.219], [1.436, 5.491, 10.945], [11.102, 10.685, 13.869], [6.02, 0.681, 7.248], [13.622, 3.838, 14.019]], "Te": [[6.428, 12.1, 13.455], [11.318, 4.21, 8.019], [4.677, 12.453, 6.973], [13.011, 5.532, 11.524], [7.083, 11.577, 9.661], [9.115, 12.512, 2.002], [8.561, 8.328, 14.088], [4.535, 8.661, 7.889], [2.125, 10.496, 4.897], [2.613, 9.691, 12.908], [13.452, 6.825, 4.542], [1.448, 11.654, 8.914], [10.734, 2.78, 13.087], [5.337, 6.431, 0.755], [3.138, 3.602, 13.161], [12.313, 9.471, 2.018], [9.123, 8.509, 7.818], [4.783, 0.576, 9.822], [8.623, 1.8, 9.789], [8.293, 11.695, 5.864], [0.154, 1.186, 12.428], [7.945, 4.057, 1.249], [13.964, 12.825, 3.179], [12.792, 10.572, 6.718], [1.407, 2.826, 9.541], [1.297, 6.458, 7.928], [11.357, 5.491, 1.216], [12.797, 0.196, 8.633], [13.853, 11.887, 13.389], [6.429, 1.298, 12.839], [0.822, 6.725, 0.645], [3.091, 7.136, 3.806], [5.835, 9.826, 2.544], [4.609, 6.678, 11.303], [5.042, 4.19, 8.669], [8.897, 7.505, 3.437], [11.602, 9.013, 11.544], [8.97, 5.738, 10.827], [10.02, 13.049, 11.887]]}}, "run_times": ["melt and quench on a learned NEP in LAMMPS, and an anneal on PET-MAD-S 1.6, 6 runs (100 atoms): 1,338 to 1,369 s each on 4 vCPUs (AMD EPYC).", "r²SCAN+rVV10 relaxation in VASP, 6 runs (100 atoms): 386 to 1,344 s each on 16 vCPUs (AMD EPYC).", "r²SCAN response to a field in VASP, 3 runs (100 atoms): 1,487 to 4,125 s each on 16 vCPUs (AMD EPYC, Intel Xeon).", "r²SCAN+rVV10 force constants in VASP, 2 runs (100 atoms): 463 to 507 s each on 16 vCPUs (AMD EPYC, Intel Xeon).", "r²SCAN+rVV10 elastic constants in VASP, 6 runs (100 atoms): 567 to 1,204 s each on 16 vCPUs (AMD EPYC, Intel Xeon).", "HSE06 levels in VASP, 4 runs (100 atoms): 123 to 205 s each on 16 vCPUs (AMD EPYC, Intel Xeon).", "r²SCAN optical spectrum in VASP, 4 runs (100 atoms): 547 to 839 s each on 16 vCPUs (AMD EPYC).", "r²SCAN response to a field in VASP, with no result: 84 s on 16 vCPUs (AMD EPYC)."]}